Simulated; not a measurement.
{"formula": "La4Ce3NdN8", "space_group": "R-3m", "property": "magnetic ground state among collinear orders", "method": {"name": "r²SCAN", "program": "our DFT code", "known_error": "On compounds of Ce, Yb and the actinides in our tests, it told rightly whether a magnet has a net moment or is an antiferromagnet in 29 of 41, and gave moments to 30 of 43 that have no magnetic order. Its competing phases and elements may have used any of our builds. Put on one zero, their energies agreed within 0.13 meV per atom in nine of ten, but about one magnetic run in fifty ended in another state."}, "notes": ["The moments are spins alone, and a site's is that within a sphere whose radius is about 0.4 of its atom's shortest bond.", "Nd is calculated as trivalent, with its 4f electrons held in the core, so their moment and levels are left out. Its PAW file is pslibrary's, regenerated with an added f projector that was set by agreement with VASP.", "r²SCAN leaves the 4f electron of trivalent Ce at the Fermi level, which can make an insulator a metal. A partly filled 4f shell has several states in r²SCAN, and a calculation can end in one that is up to 0.1 eV per atom above the lowest.", "r²SCAN can give a metal moments that are too large, or that the real one lacks, and can choose the wrong order.", "The moment on Ce is the spin alone, without the orbital moment, which opposes the spin and is usually larger."], "caution": "Some of these results are doubtful; see the notes after them.", "structure": {"cell": {"a": 7.322, "c": 18.025}, "sites": [["La", "3a", 0, 0, 0], ["La", "9e", 0.5, 0, 0], ["Ce", "9d", 0.5, 0, 0.5], ["Nd", "3b", 0, 0, 0.5], ["N", "6c", 0, 0, 0.2442], ["N", "18h", 0.1637, 0.8363, 0.0882]], "relaxed_in": "r²SCAN", "starting_structure": "a calculated one from the Alexandria database"}, "values": {"magnetic_order_without_the_4f_moments_of_Nd": "antiferromagnetic", "kind_of_order_is_decided_in_this_method": false, "net_moment_without_the_4f_moments_of_Nd_μB_per_formula_unit": 0.0, "site_moments_without_the_4f_moments_of_Nd_μB": {"Ce": [0.47, -0.47]}, "list_of_orders": [{"order": "the ground state's order (spins opposed in none of the Ce–Ce pairs at 3.66 Å, none at 6.34 Å and all at 6.37 Å)", "energy_meV_per_magnetic_atom": -0.4}, {"order": "parallel spins", "energy_meV_per_magnetic_atom": 0}, {"order": "spins opposed in 1/3 of the Ce–Ce pairs at 3.66 Å, 2/3 at 6.34 Å and 1/3 at 6.37 Å", "energy_meV_per_magnetic_atom": 6.5}, {"order": "spins opposed in 2/3 of the Ce–Ce pairs at 3.66 Å, 1/3 at 6.34 Å and 2/3 at 6.37 Å", "energy_meV_per_magnetic_atom": 13.6}]}, "ground_state": {"method": "r²SCAN", "program": "our DFT code", "energy_above_hull_meV_per_atom": 3}, "notes_on_the_results": {"notes": ["By their coarse meshes of k-points, the list's energies can be several meV off.", "The magnetic order is undecided, since the lowest states are too close to rank with confidence. One of them has a net moment of 1.7 μB per formula unit, and the values are for another. Spins are parallel out to 6.34 Å, and opposed in all of the Ce–Ce pairs at 6.37 Å and in none at 7.32 Å. The spins form alternating (001) layers, 6.0 Å apart.", "This is the lowest state found from eight collinear starts. The list's distances and energies, per Ce, are from rougher runs with fewer k-points, on the structure relaxed from parallel spins. With the full k-points, and relaxed only where that promised a gain, this state lies 0.5 meV per Ce below parallel spins. Relaxing this order promised next to no gain, so its structure is the one to which the parallel start relaxed. The list leaves out further states, from +14.3 up."]}}